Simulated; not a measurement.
{"formula": "CaZr2Zn6", "space_group": "P6/mmm", "property": "magnetic ground state among collinear orders", "method": {"name": "r²SCAN", "program": "dft", "known_error": "On metals with no moment on V to Ni or in an f shell in our tests, it told rightly whether a magnet has a net moment or is an antiferromagnet in 4 of 7, gave moments to 7 of 18 that have no magnetic order, and made weak magnets' moments several times too large. Its competing phases and elements may have used any of our builds. Put on one zero, their energies agreed within 0.13 meV per atom in nine of ten, but about one magnetic run in fifty ended in another state."}, "notes": ["The moments are spins alone, and a site's is that within a sphere whose radius is about 0.4 of its atom's shortest bond."], "caution": "Some of these results are doubtful; see the notes after them.", "values": {"magnetic_order": "antiferromagnetic", "kind_of_order_is_decided_in_this_method": true, "net_moment_μB_per_formula_unit": 0.0, "site_moments_μB": {"Zr": [0.3, -0.3]}, "list_of_orders": [{"order": "the ground state's order (spins opposed in all of the Zr–Zr pairs at 4.36 Å)", "energy_meV_per_magnetic_atom": -7.8}, {"order": "spins opposed in 2/3 of the Zr–Zr pairs at 4.36 Å", "energy_meV_per_magnetic_atom": -6.1}, {"order": "no moments", "energy_meV_per_magnetic_atom": 0}]}, "structure": {"cell": {"a": 7.576, "c": 3.241}, "sites": [["Ca", "1a", 0, 0, 0], ["Zr", "2c", "1/3", "2/3", 0], ["Zn", "6k", 0.339, 0, 0.5]], "relaxed_in": "r²SCAN", "starting_structure": "a calculated one from the Alexandria database"}, "ground_state": {"method": "r²SCAN", "program": "dft", "energy_above_hull_meV_per_atom": 58}, "notes_on_the_results": {"notes": ["By their coarse meshes of k-points, the list's energies can be several meV off.", "Spins are parallel out to 3.24 Å, and opposed in all of the Zr–Zr pairs at 4.37 Å and in all at 5.44 Å. The spins form alternating (100) layers, 2.2 to 4.4 Å apart. Only some starts reach its moments, and DFT often gives such a metal moments that the real one lacks, so this one's may not be real.", "This is the lowest state found from 11 collinear starts. The list's distances and energies, per Zr, are from rougher runs with fewer k-points, on the structure relaxed from parallel spins. With the two compared states relaxed and with the full k-points, this state lies 14.8 meV per Zr below the state without moments."]}}